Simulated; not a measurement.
{"material": "amorphous Nd₀.₇Ca₀.₃O₁.₃₅ on GaN", "family": "amorphous insulators on GaN and silicon carbide", "design": {"channel": "GaN", "host": "Nd", "guest": "Ca", "share": 0.3, "nitrogen": 0}, "what": "band alignment of amorphous Nd₀.₇Ca₀.₃O₁.₃₅ on GaN(0001)", "method": "The line-up is the mean of 10 stacks in r²SCAN, and the insulator's edges are the median of 6 vibrating cells in dielectric-dependent PBE0. All were quenched with the learned potential PET-MAD. The channel's edges are HSE06's, with spin–orbit coupling. The code is our DFT code, but for the channel's lattice and spin–orbit shift and the permittivity, which are VASP's. The interfaces are abrupt, with no interlayer. A stack has a gap if r²SCAN gives it over 0.3 eV at its one k-point. The others are averaged in, and the barriers are unsound if they are the majority. The optical permittivity is from r²SCAN in VASP.", "check_against_measurements": {"summary": "Barriers for holes were compared with 18 photoemission values from three groups, mostly of simple oxides on GaN. A change of insulator within one group's values was 0.63 eV off, against 1.03 eV for predicting no change, but among the metal oxides alone it was hardly better than predicting no change. Barriers for electrons failed the same check (1.6 eV off, no better than no change), and oxynitrides, the interface's own dipole and the other properties are unchecked.", "properties": {"barrier for holes": {"bar": "missed, with an error in a change of 0.63 eV, where 0.5 was allowed and predicting no change gives 1.03", "least_change_taken_as_resolved": "0.65 eV"}}, "failed": {"barrier for electrons": "an error in a change of 1.63 eV, against a bar of 0.50 and 1.60 for predicting no change"}}, "known_limit": "Against 12 measured cases on GaN and SiC, ten of this method's conduction edges were within about 0.8 eV, as often high as low. MgO's was about 3 eV too low, and that of an oxide of Al and Ti 1.5 eV too high. So a change in the barrier for electrons between insulators was no better than predicting none. Where our DFT code holds a lanthanide's 4f shell in the core, it uses pslibrary's PAW files with an added f projector. That projector was set by agreement with VASP, so a repeat in VASP isn't wholly independent.", "caveats": ["The learned potential treated Nd as La. DFT has Nd with its 4f shell in the core, so the edges leave out any 4f levels.", "By our own rule, a cell is partly crystallised if its cations' strongest Bragg peak is over half a perfect crystal's. Glassy ones have 0.15 to 0.4 of it, and some lie between.", "The hybrid's gaps of these glasses can miss those of real films by about 2 eV either way. Silica's is 9.9 eV against a measured 8.9 (Afanas'ev and Stesmans, 2000), and MgO's barriers on GaN are 2.3 eV for holes and 0.1 for electrons, against a measured 1.2 and 2.8 (Supardan and colleagues, 2019)."], "percent_of_stacks_with_a_gap": 100.0, "channel_gap_ev": 3.154, "values": {"electron_barrier_ev": 1.775, "hole_barrier_ev": 0.033, "insulator_gap_ev": 4.962, "density_g_cm3": 5.567, "optical_permittivity": 3.885}, "standard_errors_of_sampling": {"electron_barrier_ev": 0.155, "hole_barrier_ev": 0.127, "insulator_gap_ev": 0.112, "density_g_cm3": 0.087, "optical_permittivity": 0.05}, "partly_crystallised_but_counted_with_the_rest": {"stacks": "1 of 10", "cells_of_the_glass": "0 of 6"}, "definitions": "The barrier for holes is the channel's valence edge less the insulator's, and that for electrons is the insulator's conduction edge less the channel's. By our own rule, the glass's valence edge passes over one filled level for every 20 anions, which in oxides usually puts it 0.2 to 0.7 eV under the highest, and with nitrogen can put it further. Its conduction edge passes over up to as many empty levels that are spread over fewer than ten atoms.", "run_times": ["r²SCAN and HSE06 on the channel's crystal in our DFT code (4 atoms): 11 s on 16 vCPUs (Intel Xeon).", "melt, quench and vibrations of the glass with PET-MAD, 6 runs (94 atoms): 1,432 to 1,549 s each on 4 vCPUs (AMD EPYC).", "r²SCAN relaxation of the glass in our DFT code, 6 runs (94 atoms): 232 to 906 s each on 16 vCPUs (AMD EPYC, Intel Xeon).", "levels of the glass in our DFT code, once with HSE06 and twice with dielectric-dependent PBE0, 6 runs (94 atoms): 239 to 654 s each on 16 vCPUs (AMD EPYC, Intel Xeon).", "melt and quench of the insulator on the channel with PET-MAD, 10 runs (278 atoms): 855 to 1,534 s each on 16 vCPUs (AMD EPYC, Intel Xeon).", "r²SCAN relaxation of the stack in our DFT code, 10 runs (368 atoms): 511 to 2,092 s each on 16 vCPUs (AMD EPYC, Intel Xeon)."]}